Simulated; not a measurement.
{"formula": "Sc8Hf", "space_group": "I4/mmm", "property": "plasma frequency and Fermi velocity", "method": {"name": "r²SCAN", "program": "The DFT code and BoltzTraP2 26.3.1", "known_error": "In our tests on 28 metals, its plasma frequencies missed the measured ones by 13% in the median and were mostly too high, most of all in the magnets Fe and FeSn, at 1.7 and 2.6 times the measured."}, "notes": ["BoltzTraP2 interpolated the bands from 336 irreducible k-points. The sums over the Fermi surface are at 300 K, without spin–orbit coupling. The plasma frequency is Drude's, unscreened. All electrons are taken to have one mean free path λ, which isn't calculated. Correlations that make electrons heavier are left out.", "These are the figures of the magnetic order that is given, and can change much with that order."], "caution": "The crystal's structure or ground state is in some doubt; see the notes after the results.", "values": {"plasma_frequency_eV": 1.87, "rms_fermi_velocity_1e5_m_per_s": 1.63, "resistivity_times_mean_free_path_1e-16_ohm_m2": 26.1, "lowest_plasma_frequency_eV": 1.54, "highest_plasma_frequency_eV": 2.39, "resistivity_times_mean_free_path_along_best_axis_1e-16_ohm_m2": 16.2, "resistivity_times_mean_free_path_along_worst_axis_1e-16_ohm_m2": 37.5}, "structure": {"cell": {"a": 9.816, "c": 4.621}, "sites": [["Sc", "8h", 0.3391, 0.3391, 0], ["Sc", "8i", 0.3288, 0, 0], ["Hf", "2a", 0, 0, 0]], "relaxed_in": "r²SCAN", "starting_structure": "a calculated one from the Alexandria database"}, "ground_state": {"method": "r²SCAN", "program": "dft", "energy_above_hull_meV_per_atom": 87, "magnetic_order": "antiferromagnetic"}, "notes_on_the_results": {"notes": ["The plasma frequency is 1.54 eV in the ab plane and 2.39 along c, with a root mean square of 1.87. On their own k-mesh, these sums have 1.24 states per eV and atom at the Fermi level.", "The resistivity times λ is 37.5 × 10⁻¹⁶ Ω m² in the ab plane and 16.2 along c, with a harmonic mean of 26.1.", "The remaining notes are on the crystal's structure and ground state.", "DFT often gives a metal weak moments that the real one lacks, so this one's may not be real."]}, "run_times": {"this_property": ["r²SCAN single point with band energies, 7 runs (18 atoms, 192 k-points, spin-polarised): from 46 s (bands at 27 k-points) to 2.1 min (bands at 320 k-points) on 16 vCPUs (AMD EPYC), summing to 11 min.", "BoltzTraP2, band interpolation and Boltzmann transport, 4 runs (18 atoms): from 5 s (40 bands, 27 irreducible k-points) to 8 s (40 bands, 336 irreducible k-points) on 4 vCPUs (Intel Xeon), summing to 24 s.", "Together these used 2.8 vCPU-hours."]}}